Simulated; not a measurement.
{"formula": "C10H32CuN2O14P4", "space_group": "P-1", "property": "band gap", "method": {"name": "HSE06, without phonons or spin–orbit coupling", "program": "dft", "known_error": "In our tests on nine magnetic oxides of copper, HSE06's gap was always wider than the measured one, by 1.4 eV on average."}, "notes": ["The least direct gap is taken within one spin.", "Excitations within a partly filled d shell can absorb light far below this gap.", "Coordinates of k are in the reciprocal axes of the conventional cell.", "The remaining notes are on the crystal's structure and ground state.", "r²SCAN binds monovalent Cu in oxides too weakly against divalent Cu and the metal, by about 0.1 eV for each Cu atom in our test against measurement. So it makes Cu₂O unstable against CuO and Cu, though the real one is stable.", "r²SCAN+rVV10 can choose the wrong magnetic order, or give one to a crystal that really has none."], "caution": "The crystal's structure or ground state is in some doubt; see the notes after the results.", "values": {"band_gap_eV": 4.76, "gap_type": "between opposite spins", "valence_top_at": "zone-boundary point k = (0.5, 0, 0)", "conduction_bottom_at": "zone-boundary point k = (0.5, 0.5, 0)", "least_direct_gap_eV": 4.88, "least_direct_gap_at": "Γ", "sizes_of_the_largest_moments_within_atomic_spheres_μB": {"Cu": 0.79}}, "structure": {"cell": {"a": 5.522, "b": 9.95, "c": 10.487, "alpha": 67.74, "beta": 85.84, "gamma": 87.91}, "sites": [["N", "2i", 0.4609, 0.1561, 0.1745], ["H", "2i", 0.0094, 0.3607, 0.4876], ["H", "2i", 0.0088, 0.3554, 0.2607], ["H", "2i", 0.1847, 0.9205, 0.4772], ["H", "2i", 0.2306, 0.5172, 0.9501], ["H", "2i", 0.2314, 0.4898, 0.3974], ["H", "2i", 0.2659, 0.4215, 0.6505], ["H", "2i", 0.2621, 0.1654, 0.4574], ["H", "2i", 0.2821, 0.2364, 0.6748], ["H", "2i", 0.293, 0.4232, 0.1811], ["H", "2i", 0.3287, 0.8344, 0.2142], ["H", "2i", 0.4246, 0.7664, 0.8966], ["H", "2i", 0.4561, 0.8755, 0.733], ["H", "2i", 0.4628, 0.0655, 0.1478], ["H", "2i", 0.5032, 0.285, 0.3812], ["H", "2i", 0.4496, 0.1441, 0.8909], ["H", "2i", 0.523, 0.3537, 0.5824], ["Cu", "1a", 0, 0, 0], ["C", "2i", 0.1998, 0.3251, 0.2518], ["C", "2i", 0.2073, 0.2111, 0.1862], ["C", "2i", 0.206, 0.3763, 0.4672], ["C", "2i", 0.3048, 0.2786, 0.393], ["C", "2i", 0.3256, 0.3457, 0.6014], ["P", "2i", 0.0104, 0.0529, 0.2853], ["P", "2i", 0.1001, 0.2953, 0.0107], ["O", "2i", 0.0928, 0.9981, 0.8182], ["O", "2i", 0.151, 0.1884, 0.9399], ["O", "2i", 0.1589, 0.6573, 0.9752], ["O", "2i", 0.1824, 0.9032, 0.6284], ["O", "2i", 0.1868, 0.9327, 0.376], ["O", "2i", 0.2754, 0.4255, 0.9329], ["O", "2i", 0.3907, 0.8965, 0.1231]], "relaxed_in": "r²SCAN+rVV10", "starting_structure": "a measured one from the Crystallography Open Database"}, "ground_state": {"method": "r²SCAN+rVV10", "program": "dft", "energy_above_hull_meV_per_atom": 82, "band_gap_eV": 2.16, "magnetic_order": "ferromagnetic", "kind_of_order_is_decided_in_this_method": false}, "notes_on_the_results": {"notes": ["The valence top is in the majority spin, and the conduction bottom in the other.", "The remaining notes are on the crystal's structure and ground state.", "The magnetic order is undecided, since the lowest states are too close to rank with confidence."]}, "run_times": {"this_property": ["HSE06 single point with band energies (63 atoms, 16 k-points, bands at 5 k-points, spin-polarised): 2.1 min on 32 vCPUs (Intel Xeon)."]}}